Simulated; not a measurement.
{"formula": "LaRhGe2", "space_group": "Immm", "property": "relaxed structure and formation energy", "method": {"name": "r²SCAN", "program": "dft", "known_error": "On alloys and other crystals with few anions or none in our tests, it missed measured formation enthalpies by 0.05 eV per atom and volumes by 1.5% on average. Its competing phases and elements may have used any of our builds. Put on one zero, their energies agreed within 0.13 meV per atom in nine of ten, but about one magnetic run in fifty ended in another state."}, "notes": ["A learned potential took the relaxation's first steps, and DFT finished it. No distortion of lower symmetry was looked for, except any that an order of spins or orbitals brings, so the crystal may be unstable against one.", "The hull is built from a list of measured and predicted phases of these elements, in the same method. Most of those were relaxed by a learned potential and then loosely by DFT, which in a few left the potential's cell as it was.", "In our tests the cohesive energies of 22 transition metals missed by 0.4 eV per atom on average, and a compound carries its elements' errors in proportion.", "The states at the Fermi level are averaged over about 0.1 eV.", "A label such as La1 counts that element's sites, in the structure's order.", "The formation energy is relative to double hcp La, fcc Rh and diamond Ge."], "structure": {"cell": {"a": 4.446, "b": 9.048, "c": 16.286}, "sites": [["La", "4g", 0, 0.24, 0], ["La", "4i", 0, 0, 0.2085], ["Rh", "8l", 0, 0.2452, 0.3524], ["Ge", "4i", 0, 0, 0.4213], ["Ge", "4j", 0.5, 0, 0.0771], ["Ge", "8l", 0, 0.3455, 0.1958]], "relaxed_in": "r²SCAN", "before_relaxation": {"source": "a calculated one from the Alexandria database", "space_group": "Immm", "cell": {"a": 4.451, "b": 9.1, "c": 16.362}, "sites": [["La", "4g", 0, 0.2391, 0], ["La", "4i", 0, 0, 0.2079], ["Rh", "8l", 0, 0.2468, 0.3527], ["Ge", "4i", 0, 0, 0.4208], ["Ge", "4j", 0.5, 0, 0.0772], ["Ge", "8l", 0, 0.3466, 0.1963]]}}, "values": {"formation_energy_eV_per_atom": -0.891, "energy_above_hull_meV_per_atom": 41, "cohesive_energy_eV_per_atom": 5.17, "band_gap_eV": 0.0, "states_at_fermi_level_per_eV_per_atom": 0.36, "unenhanced_sommerfeld_coefficient_mJ_per_K2_per_mol_of_atoms": 0.85, "density_g_per_cm3": 7.85, "volume_Å3_per_atom": 20.47, "magnetic_order": "none", "dimensions_of_bonding": 3, "is_polar": false, "nearest_neighbours_Å": {"Rh–Ge": 2.49, "Ge–Ge": 2.51, "La–Ge": 3.05, "La–Rh": 3.23}, "neighbours": {"La1": "4 Rh at 3.28 Å, 10 Ge (2 at 3.33, 4 at 3.35 and 4 at 3.48 Å) and 2 La at 4.03 Å", "La2": "9 Ge at 3.05 to 3.47 Å, 6 Rh (2 at 3.23 and 4 at 3.35 Å) and 2 La at 4.03 Å", "Rh": "5 Ge at 2.49 to 2.71 Å and 5 La (1 at 3.23, 2 at 3.28 and 2 at 3.35 Å)", "Ge1": "2 Rh at 2.49 Å, 1 Ge at 2.56 Å and 5 La (1 at 3.47 and 4 at 3.48 Å) [4 more Ge at 3.25 Å]", "Ge2": "1 Ge at 2.51 Å, 2 Rh at 2.58 Å and 6 La (2 at 3.09 and 4 at 3.35 Å)", "Ge3": "3 Rh (2 at 2.50 and 1 at 2.71 Å), 1 Ge at 2.80 Å and 4 La (2 at 3.05, 1 at 3.13 and 1 at 3.33 Å) [4 more Ge at 3.25 to 3.32 Å]"}, "lowest_mixture_of_other_formulas": [{"formula": "La2Rh3Ge5", "space_group": "Ibam", "share_of_atoms": 0.625, "formation_energy_eV_per_atom": -0.888, "structure_is_from": "the Materials Project"}, {"formula": "La2RhGe3", "space_group": "P6/mmm", "share_of_atoms": 0.375, "formation_energy_eV_per_atom": -0.969, "structure_is_by_analogy": true}], "energy_above_that_mixture_meV_per_atom": 28}, "notes_on_the_results": {"notes": ["The crystal lies 41 meV per atom above another structure of this formula, one from the Materials Project in space group Cmcm. That structure has a formation energy of −0.931 eV per atom and 20.7 Å³ per atom, and is listed with 8 atoms in its primitive cell. On its own mesh of k-points, that structure's gap is zero in r²SCAN.", "No lower state came from starting with parallel or opposed spins."]}, "run_times": {"relaxation_and_ground_state": ["The learned potential PET-MAD, first guess at the structure, which DFT may not use (16 atoms): 12 s on 4 vCPUs (AMD EPYC).", "r²SCAN single point, 3 runs (16 atoms): from 17 s (120 k-points, light settings) to 30 s (45 k-points, spin-polarised) on 4 vCPUs (Intel Xeon), summing to 64 s.", "r²SCAN single point, 9 runs: from 10 s (16 atoms, 120 k-points, spin-polarised, light settings) to 36 s (32 atoms, 72 k-points, spin-polarised, light settings) on 16 vCPUs, summing to 2.8 min.", "r²SCAN relaxation, 2 runs (16 atoms): 27 s (135 k-points, 6 steps) and 31 s (288 k-points, 5 steps) on 16 vCPUs (Intel Xeon).", "r²SCAN single point with band energies (16 atoms, 135 k-points, bands at 123 k-points): 27 s on 16 vCPUs (Intel Xeon).", "Together these used 73 vCPU-minutes."]}}